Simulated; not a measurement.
{"formula": "Ag3Sc3TiTe8", "space_group": "R-3m", "property": "Bader charges", "method": {"name": "r²SCAN+rVV10, with Bader's analysis of the density", "program": "our DFT code", "known_error": "In our tests on over 100 crystals, our DFT code's and VASP's mean charges of an element differed by 0.01 e in the median, and by about 0.3 e at most, in perchlorates, where our DFT code's match a calculation with all the electrons."}, "notes": ["A Bader charge is not an oxidation state: in a salt it's usually smaller, and in an alloy it also counts how the atoms share the space.", "Our own script averages the atoms' charges, and gives any maximum of the density on a bond between two like atoms of a non-metal or metalloid to those atoms.", "Electrons between the atoms, as in an electride, count as an atom's unless the density has a maximum there.", "The values leave out spin–orbit coupling.", "The remaining notes are on the crystal's structure and ground state.", "r²SCAN+rVV10 puts Cu's and Ag's filled d levels too high, so such a compound's gap is typically 0.6 to 1.1 eV too narrow, and can close."], "structure": {"cell": {"a": 8.207, "c": 21.209}, "sites": [["Ag", "9d", 0.5, 0, 0.5], ["Sc", "9e", 0.5, 0, 0], ["Ti", "3a", 0, 0, 0], ["Te", "6c", 0, 0, 0.2524], ["Te", "18h", 0.1616, 0.8384, 0.0781]], "relaxed_in": "r²SCAN+rVV10", "starting_structure": "a calculated one from the Alexandria database"}, "values": {"mean_charges_e": {"Ag": 0.32, "Sc": 1.67, "Ti": 1.57, "Te": -0.94}, "mean_basin_volumes_Å3": {"Ag": 20.3, "Sc": 11.9, "Ti": 11.4, "Te": 38.0}}, "ground_state": {"method": "r²SCAN+rVV10", "program": "our DFT code", "energy_above_hull_meV_per_atom": 77, "magnetic_order": "none"}, "notes_on_the_results": {"notes": ["The remaining notes are on the crystal's structure and ground state.", "Spin–orbit coupling takes the ground state's density of states at the Fermi level from 0.06 to 0.14 per eV per atom."]}, "run_times": {"this_property": ["Our DFT code, r²SCAN+rVV10 single point with Bader charges (15 atoms, 6×6×6 k-mesh): 21 s on 16 vCPUs (AMD EPYC)."]}}